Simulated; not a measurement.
{"formula": "CuInO2", "space_group": "P6_3/mmc", "property": "point defect", "of": {"defect": "interstitial Cu"}, "method": {"name": "r²SCAN supercell at one k-point, searched from several starting structures in PBEsol, relaxed in VASP, given its energies by single points in our DFT code, corrected for its size, and set against HSE06's band edges", "program": "VASP 6.6.1 for the supercells' structures, with our DFT code for their energies, our DFT code for the band edges and the permittivity, and pydefect 0.10.1 for the correction", "known_error": "This sort of defect wasn't checked systematically, but donors' levels deeper than 0.1 eV were 0.4 eV from measured ones on average, and anion vacancies' 0.6 eV; formation energies were 0.5 eV off for Schottky and Frenkel pairs, nearly all in halides, and a like calculation of neutral oxygen vacancies was 0.8 eV off. All those tests but the oxygen vacancies' had VASP's energies for the supercells, and not our DFT code's. The cells weren't relaxed again in our DFT code, which would usually change the energies only slightly."}, "notes": ["Charges from +3 to −1 were calculated, in a supercell of 72 atoms whose images lie 9.9 Å apart. There, at one mean-value k-point, away from Γ, VASP relaxed ten defect structures with PBEsol, and then, with r²SCAN, the best at each charge that the defect held. A relaxation stops, often at its first step in the second functional, once it is predicted to gain under 4 meV more in the first or 8 meV in the second, and that gain is counted. One that runs out of steps may have up to 50 meV left. The size correction (after Kumagai and Oba) uses a static permittivity of 6.7 to 9.0 by axis.", "Where Cu has a partly filled d or f shell, its levels are less sure, since r²SCAN misplaces such a shell.", "O₂ is taken as no richer than at 1000 K and 1 bar, and all else is at 0 K.", "Only its likeliest places were calculated, so a lower one may have been missed. Only the nearest neighbours are listed, so longer bonds may be left out.", "The remaining notes are on the crystal's structure and ground state.", "r²SCAN binds monovalent Cu in oxides too weakly against divalent Cu and the metal, by about 0.1 eV for each Cu atom in our test against measurement. So it makes Cu₂O unstable against CuO and Cu, though the real one is stable.", "r²SCAN puts Cu's and Ag's filled d levels too high, so such a compound's gap is typically 0.8 to 1.5 eV too narrow, and can close."], "caution": "Some of these results are doubtful; see the notes after them.", "values": {"host_band_gap_eV": 1.68, "stable_charges": [1, 0], "transition_levels": [{"charges": "+1/0", "above_valence_band_eV": 1.58, "below_conduction_band_eV": 0.1, "kind": "shallow donor"}], "formation_energy_with_fermi_level_at_valence_band_top_eV": {"+1": 0.71, "0": 2.29}, "formation_energy_with_fermi_level_in_mid_gap_eV": 1.55, "growth_for_these_energies": {"favours_the_defect": "most", "chemical_potentials_from_elements_at_0_K_eV": {"Cu": 0.0}, "in_equilibrium_with": ["the phases into which the crystal would decompose, in its place", "elemental Cu"]}}, "structure": {"cell": {"a": 3.307, "c": 11.545}, "sites": [["Cu", "2c", "1/3", "2/3", 0.25], ["In", "2a", 0, 0, 0], ["O", "4f", "1/3", "2/3", 0.0916]], "relaxed_in": "r²SCAN", "starting_structure": "a calculated one from the Open Quantum Materials Database"}, "ground_state": {"method": "r²SCAN", "program": "our DFT code", "energy_above_hull_meV_per_atom": 21, "magnetic_order": "none"}, "notes_on_the_results": {"notes": ["Aligned by the mean electrostatic potential, HSE06's valence-band top lies 0.79 eV below r²SCAN's, and its conduction-band bottom 0.20 eV above r²SCAN's, whose gap is 0.69 eV with the supercell's settings. Unless it is said below, a deep level stays put while those edges move, so its depth changes by that edge's shift.", "The formation energies and levels are from single points in our DFT code with r²SCAN, at the same k-point, on the structures that VASP relaxed: the perfect cell's and the defect's at charges of +1, 0 and −1. The elements' energies are our DFT code's too, as the chemical potentials are. The structures, the spins, the orbitals that decide which states count and the band masses are VASP's. So are r²SCAN's own gap and band edges above.", "The level (+1/0) is shallow: no deeper state of its electron was found by a search that began in PBEsol, and a hydrogen-like model with a calculated band mass of 0.5 free-electron masses binds it by roughly 0.1 eV.", "At a charge of +1, it has 3 O at 2.21 to 2.26 Å and 3 Cu at 2.31 Å.", "These energies put the crystal 21 meV per atom above its competing phases of other formulas, which is within the functional's error, so it is taken as level with them, which narrows the chemical potentials' range or fixes them.", "With the Fermi level at the valence-band top, the formation energy is 4.80 eV at a charge of −1. By these runs that charge is never stable, and in a larger cell the defect may not keep it."]}, "run_times": {"this_property": ["Our DFT code, r²SCAN single point (8 atoms, 98 k-points): 5 s on 4 vCPUs (AMD EPYC).", "Our DFT code, HSE06 single point with band energies (8 atoms, 192 k-points, bands at 2 k-points): 37 s on 16 vCPUs (AMD EPYC).", "Our DFT code, r²SCAN single point with band energies (8 atoms, 243 k-points, bands at 4 k-points): 5 s on 4 vCPUs (AMD EPYC).", "Our DFT code, r²SCAN DFPT Γ-point phonons, permittivity and Born charges with their ground state (8 atoms, 300 k-points, further k-points of its own for the field's response): 36 s on 16 vCPUs (AMD EPYC).", "pydefect, finite-size charge corrections, 10 runs: 2 to 3 s each on 4 vCPUs, summing to 22 s.", "Our DFT code, r²SCAN single point, 4 runs (1 k-point): from 26 s (73 atoms, charged cell) to 60 s (73 atoms, spin-polarised) on 4 vCPUs (Intel Xeon), summing to 2.8 min.", "Its runs, timed or not, include those on the perfect crystal, and any on an element, but not those behind its hull of competing phases."]}}